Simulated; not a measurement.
{"formula": "NaErS2", "space_group": "R-3m", "property": "lattice thermal conductivity", "of": {"temperature_K": 600}, "method": {"name": "the phonons' Boltzmann equation with three-phonon, four-phonon and isotope scattering, and wave-like tunnelling between branches, on forces from r²SCAN", "program": "Our DFT code, phono3py 4.13 and FourPhonon 1.3, with our own scripts for the force constants", "known_error": "In our test of r²SCAN near 300 K on 7 crystals with such strongly damped phonons, it was typically a factor of 1.4 from the measured value, and mostly too low."}, "notes": ["The conductivity is a mean over directions, for the perfect lattice as it is at 0 K, whether or not that survives to this temperature.", "The force constants were fitted to the forces in 108 randomly displaced supercells, with Born charges found by perturbation theory in our DFT code with r²SCAN.", "The strongest bonds set the cubic forces' share, which says little of a loosely held atom.", "The carriers' medians are weighted by the heat that each mode carries, and that of the free path needn't be the product of the other two. These medians follow whichever modes still carry the heat, so more scattering can raise them.", "The carriers' speed along a direction is only its part that way, and the figures that name no direction are of the mean.", "Branches are counted from the lowest at each wavevector.", "The phonons' mesh has 3,969 wavevectors, and a listed mode's share of the heat is that of all its equivalent wavevectors together. The modes nearest Γ also stand for the longer waves that the mesh misses, so their shares, and those of the lowest frequencies, depend on the mesh. The four-phonon rates are sampled at random, so the lifetime and share of a mode that is scattered mostly that way can be far off.", "Tunnelling between branches is in the conductivity, and is left out of the shares of the heat and of the medians.", "The grains' walls are taken to scatter every phonon. The values by axis within one grain have the bulk crystal's tunnelling.", "The 4f levels of Er, which scatter phonons and hold heat in a real crystal, are left out.", "Wavevectors q are in the reciprocal axes of the conventional cell.", "Our tests of these vibrations against measurement had no crystal with a partly filled 4f shell in the core.", "The remaining notes are on the crystal's structure and ground state.", "Er is calculated as trivalent, with its 4f electrons held in the core, so their moment and levels are left out. Its PAW file is pslibrary's, regenerated with an added f projector that was set by agreement with VASP.", "The gap in r²SCAN is usually too narrow, but the 4f levels that are left out, above all Pr's and Tb's, can really lie inside a wide gap, and make the real one narrower still."], "caution": "Some of these results are doubtful; see the notes after them.", "values": {"conductivity_W_per_m_K": 2.0, "conductivity_by_axis_W_per_m_K": {"a": 2.5, "b": 2.5, "c": 1.1}, "isotopically_pure_conductivity_W_per_m_K": 2.1, "conductivity_in_100_nm_grains_W_per_m_K": 1.7, "conductivity_by_axis_within_one_100_nm_grain_W_per_m_K": {"a": 2.2, "b": 2.2, "c": 0.69}, "frequency_below_which_heat_is_carried_in_100_nm_grains_cm-1": {"50%": 75, "90%": 146}, "percent_of_heat_by_the_lowest_three_branches_in_100_nm_grains": 88, "lattice_thermal_diffusivity_mm2_per_s": 1.1, "isochoric_heat_capacity_MJ_per_m3_K": 1.84, "heat_carriers": {"median_free_path_nm": 9.2, "median_speed_km_per_s": 2.3, "median_lifetime_ps": 4.1, "percent_of_heat_capacity_that_carries_half_the_heat": 2.5}, "heat_carriers_along_the_best_direction": {"median_speed_km_per_s": 1.6, "median_lifetime_ps": 3.9, "percent_of_heat_capacity_that_carries_half_the_heat": 2.0}, "heat_carriers_along_the_worst_direction": {"median_speed_km_per_s": 1.9, "median_lifetime_ps": 12, "percent_of_heat_capacity_that_carries_half_the_heat": 0.08}, "frequency_below_which_heat_is_carried_cm-1": {"50%": 67, "90%": 126}, "percent_of_heat_by_frequency_cm-1": {"0 to 25": 17, "25 to 50": 18, "50 to 75": 22, "75 to 100": 22, "100 to 125": 10, "125 to 150": 2, "150 to 175": 1, "175 to 200": 1, "200 to 225": 2, "over 225": 4}, "percent_of_heat_by_branch": {"1": 18, "2": 34, "3": 38, "4": 1, "5": 2, "6": 1, "7 to 12": 6}, "modes_that_carry_the_most_heat": [{"branch": 3, "at": "q = (1/21, 0, 0)", "equivalent_wavevectors": 6, "frequency_cm-1": 24, "speed_km_per_s": 5.0, "lifetime_ps": 27, "percent_of_heat": 4.0}, {"branch": 3, "at": "q = (0, 0, 1/3)", "equivalent_wavevectors": 2, "frequency_cm-1": 22, "speed_km_per_s": 3.8, "lifetime_ps": 74, "percent_of_heat": 3.1}, {"branch": 2, "at": "q = (1/21, 0, 1/3)", "equivalent_wavevectors": 6, "frequency_cm-1": 19, "speed_km_per_s": 2.6, "lifetime_ps": 71, "percent_of_heat": 3.0}, {"branch": 1, "at": "q = (0, 1/21, 1/3)", "equivalent_wavevectors": 6, "frequency_cm-1": 20, "speed_km_per_s": 2.6, "lifetime_ps": 50, "percent_of_heat": 2.1}, {"branch": 2, "at": "q = (1/21, 0, 0)", "equivalent_wavevectors": 6, "frequency_cm-1": 14, "speed_km_per_s": 3.0, "lifetime_ps": 28, "percent_of_heat": 1.5}, {"branch": 1, "at": "q = (1/21, 0, 1/3)", "equivalent_wavevectors": 6, "frequency_cm-1": 19, "speed_km_per_s": 2.5, "lifetime_ps": 35, "percent_of_heat": 1.3}, {"branch": 3, "at": "q = (0, 1/21, 1/3)", "equivalent_wavevectors": 6, "frequency_cm-1": 30, "speed_km_per_s": 4.0, "lifetime_ps": 12, "percent_of_heat": 1.3}, {"branch": 3, "at": "q = (1/21, 1/21, 0)", "equivalent_wavevectors": 6, "frequency_cm-1": 40, "speed_km_per_s": 4.8, "lifetime_ps": 11, "percent_of_heat": 1.2}], "heat_capacity_weighted_anharmonic_linewidth_percent_of_frequency": 4.8, "that_linewidth_without_four_phonon_scattering_percent": 3.1, "cubic_forces_at_classical_thermal_displacements_percent_of_harmonic": 28, "four_phonon_percent_of_heat_carrying_phonons_scattering": 16, "tunnelling_percent_of_conductivity": 6}, "structure": {"cell": {"a": 3.931, "c": 19.821}, "sites": [["Na", "3a", 0, 0, 0], ["Er", "3b", 0, 0, 0.5], ["S", "6c", 0, 0, 0.2421]], "relaxed_in": "r²SCAN", "starting_structure": "a measured one from the Crystallography Open Database"}, "ground_state": {"method": "r²SCAN", "program": "our DFT code", "energy_above_hull_meV_per_atom": 0, "magnetic_order_without_4f_moments": "none"}, "notes_on_the_results": {"notes": ["The conductivity would be 22% higher without four-phonon scattering, and 1% lower in the relaxation-time approximation.", "Our own correction for the longest sound waves, which phono3py's mesh samples poorly, gives 7% of the conductivity.", "Tunnelling isn't calculated again for the mean values without four-phonon scattering, with one isotope of each element and in grains, but is held at 0.12 W/(m K).", "By the fitted force constants, the lowest optical mode at Γ is 122 cm⁻¹, moving the atoms mostly perpendicular to c, with 76% of its kinetic energy on Na and 20% on Er; and the lowest mode of the waves that double the cell, at q = (0, 0, 3/2), is 41 cm⁻¹, moving the atoms mostly perpendicular to c, with 80% of its kinetic energy on Er and 20% on S.", "At 600 K its phonons are strongly damped. Heat then also shifts their frequencies, which is left out, and can change the value by a third or more.", "A separate calculation of its harmonic spectrum, by frozen waves, found no imaginary mode at its own wavevectors.", "The remaining notes are on the crystal's structure and ground state.", "Learned potentials relaxed some other structures of this formula and put them higher, and DFT didn't calculate them, so one may still be lower."]}, "run_times": {"this_property": ["Drawing of randomly displaced supercells: 1 s on 4 vCPUs (AMD EPYC).", "Our DFT code, r²SCAN single point, 104 runs: from 10 s (16 atoms, 18 k-points) to 31 s (32 atoms, 12 k-points) on 4 vCPUs (AMD EPYC), summing to 35 min.", "Our DFT code, r²SCAN single point, 8 runs: from 10 s (28 atoms, 18 k-points) to 20 s (28 atoms, 20 k-points) on 16 vCPUs (AMD EPYC), summing to 1.9 min.", "Our DFT code, r²SCAN DFPT permittivity and Born charges with their ground state (4 atoms, 108 k-points, 256-point k-mesh for the field's response in a reduced basis, 400-point k-mesh for the sum of the electric susceptibility): 55 s on 4 vCPUs (AMD EPYC).", "phono3py and FourPhonon, phonon Boltzmann transport with three-phonon scattering and randomly sampled four-phonon processes, after a fit of force constants to given forces (4 atoms, 3,969 three-phonon q-points): 2.8 min on 16 vCPUs (Intel Xeon).", "Together these used 3.6 vCPU-hours."]}}